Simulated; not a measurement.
{"formula": "Sc7CCl12", "space_group": "R3", "property": "electric field gradients and quadrupole couplings", "method": {"name": "r²SCAN", "program": "dft", "known_error": "In our tests on 74 crystals, none a known magnet or with a U, 83 quadrupole couplings lay typically 10% from the measured ones, but small ones can be far off, and in four salts with nearly degenerate d orbitals Fe's Mössbauer splittings were mostly 1.6 to 3 times too large."}, "notes": ["The gradients are for atoms at rest. Vzz is the tensor's principal value of largest size. A coupling is the size of eQVzz/h, for the isotope's tabulated quadrupole moment Q (Stone, IAEA, INDC(NDS)-0833, 2021). A site's number counts its element's sites in the structure's order.", "The gradients are those of the magnetic state, whose order, uneven filling of the orbitals or slight distortion can give a site a gradient or an asymmetry that the structure's symmetry forbids. Where it makes a site's atoms differ, the largest is given. An NQR line leaves out the hyperfine field of that order, which would split it.", "The remaining notes are on the crystal's structure and ground state.", "Without a U, r²SCAN can turn an insulating oxide or halide with moments into a metal.", "r²SCAN can give a metal moments that are too large, or that the real one lacks, and can choose the wrong order."], "caution": "Some of these results are doubtful; see the notes after them.", "values": {"sites": {"Sc1": {"Vzz_1e21_V_per_m2": -1.87, "asymmetry": 0.0, "isotope": "45Sc", "quadrupole_coupling_size_MHz": 9.96, "highest_NQR_line_MHz": 2.14}, "Sc2": {"Vzz_1e21_V_per_m2": -2.47, "asymmetry": 0.54, "isotope": "45Sc", "quadrupole_coupling_size_MHz": 13.1, "highest_NQR_line_MHz": 2.73}, "Sc3": {"Vzz_1e21_V_per_m2": -2.9, "asymmetry": 0.48, "isotope": "45Sc", "quadrupole_coupling_size_MHz": 15.4, "highest_NQR_line_MHz": 3.23}, "C": {"Vzz_1e21_V_per_m2": 0.02}, "Cl1": {"Vzz_1e21_V_per_m2": -6.87, "asymmetry": 0.92, "Vzz_axis": "at 87° to its shortest bond (to Sc)", "isotope": "35Cl", "quadrupole_coupling_size_MHz": 13.6, "highest_NQR_line_MHz": 7.68}, "Cl2": {"Vzz_1e21_V_per_m2": 2.05, "asymmetry": 0.2, "Vzz_axis": "at 57° to its shortest bond (to Sc)", "isotope": "35Cl", "quadrupole_coupling_size_MHz": 4.06, "highest_NQR_line_MHz": 2.04}, "Cl3": {"Vzz_1e21_V_per_m2": -6.75, "asymmetry": 0.9, "Vzz_axis": "at 88° to its shortest bond (to Sc)", "isotope": "35Cl", "quadrupole_coupling_size_MHz": 13.3, "highest_NQR_line_MHz": 7.51}, "Cl4": {"Vzz_1e21_V_per_m2": -0.78, "asymmetry": 0.99, "isotope": "35Cl", "quadrupole_coupling_size_MHz": 1.55, "highest_NQR_line_MHz": 0.891}}}, "structure": {"cell": {"a": 13.012, "c": 8.823}, "sites": [["Sc", "3a", 0, 0, 0], ["Sc", "9b", 0.0427, 0.1568, 0.3278], ["Sc", "9b", 0.1617, 0.1176, 0.6206], ["C", "3a", 0, 0, 0.4815], ["Cl", "9b", 0.0245, 0.5843, 0.1394], ["Cl", "9b", 0.0484, 0.1728, 0.8127], ["Cl", "9b", 0.1043, 0.3583, 0.1484], ["Cl", "9b", 0.1856, 0.1336, 0.1446]], "relaxed_in": "r²SCAN", "starting_structure": "a guess, made by putting other elements into another crystal's structure, and relaxing or resizing it with learned potentials"}, "ground_state": {"method": "r²SCAN", "program": "dft", "energy_above_hull_meV_per_atom": 0, "magnetic_order": "ferrimagnetic", "kind_of_order_is_decided_in_this_method": false}, "notes_on_the_results": {"notes": ["By Löwdin's projections, Cl1's p orbital along the axis of Vzz holds 1.91 electrons, and the two across it 1.80 each on average; Cl2's p orbital along the axis of Vzz holds 1.80 electrons, and the two across it 1.83 each on average; Cl3's p orbital along the axis of Vzz holds 1.91 electrons, and the two across it 1.80 each on average. These counts move charge from anions to cations, so they compare only between sites with like neighbours, and to about 0.03 electron. In our tests an imbalance of under 0.2 electron followed the gradient poorly.", "At Sc1, Sc2, Sc3 and C, a coarser mesh of k-points may change the gradient by up to a quarter, or by 0.04 × 10²¹ V/m² where it is small.", "At C the asymmetry comes out as 0.00. Only Vzz is given as a value, and it shows only that the gradient is near zero, since in a metal so small a one may be mostly the k-mesh's noise.", "Where the asymmetry is near 1, Vzz's sign and axis say little.", "The remaining notes are on the crystal's structure and ground state.", "The magnetic order is undecided, since the lowest states are too close to rank with confidence.", "The Sc ions lie on a symmetry axis and, by a rough count from the net moment, may have their d level partly filled. Uniform strains that split it led to no clearly lower state, but no run started from a Jahn–Teller distortion that alternates from ion to ion. So r²SCAN could have missed a gap that needs such a distortion, or an order of the orbitals or charges."]}, "run_times": {"this_property": ["r²SCAN single point with electric field gradients, 2 runs (20 atoms, spin-polarised): 76 s (6×6×6 k-mesh) and 2.5 min (425 k-points) on 16 vCPUs.", "r²SCAN single point (20 atoms, 256 k-points, spin-polarised): 86 s on 16 vCPUs (AMD EPYC).", "Together these used 83 vCPU-minutes."]}}